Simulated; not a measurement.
{"formula": "Bi2TeS2", "space_group": "R-3m", "property": "one free layer's structure and bands, and the energy to peel it off the crystal", "method": {"name": "r²SCAN+rVV10, with HSE06 for the gap that is marked so", "program": "dft", "known_error": "In our tests its exfoliation energies lay within the wide scatter of measurements for three crystals and 35% under the one measurement for a fourth, the gaps of 11 monolayers were on average a fifth narrower than tunnelling spectra give on a substrate (which itself narrows them), and the ionisation energies of three dichalcogenides were within 0.15 eV of the usual values on a substrate, so that with the narrow gaps their affinities came out 0.4 to 0.6 eV too large, while wide-gap BN's ionisation energy was 1.5 eV too small. Those tests were all without HSE06."}, "notes": ["The layer's other figures leave out spin–orbit coupling.", "The shortest contact between the crystal's layers is S–S.", "The layer was relaxed with about 14 Å of vacuum between its images, keeping its symmetry, and wasn't tested for distortions or unstable vibrations. Its cell is converged to about 0.3% by its stress, with any steps made between relaxations in fixed cells.", "The space group and the ground state are the bulk crystal's, as are the sizes of the errors in the later notes, though their warnings about the method hold for the layer too.", "The remaining notes are on the crystal's structure and ground state.", "The ground state's two gaps alone don't show whether spin–orbit coupling has inverted the bands.", "Without spin–orbit coupling, the gap in r²SCAN+rVV10 of a compound of Pb, Bi or Po can be far wider than the real one, as it is in PbTe and Bi₂Te₃.", "With spin–orbit coupling a gap in r²SCAN+rVV10 is usually too narrow, unless the bands are inverted, so it needn't be nearer the real one than the gap without."], "caution": "Some of these results are doubtful; see the notes after them.", "structure": {"free_layer": {"layer_group_in_its_standard_setting": "p-3m1", "cell": {"a": 4.136, "b": 4.136, "gamma": 120.0}, "columns": ["element", "x", "y", "height_Å"], "atoms": [["Bi", 0.6667, 0.3333, -2.164], ["Bi", 0.3333, 0.6667, 2.164], ["Te", 0.0, 0.0, 0.0], ["S", 0.3333, 0.6667, -3.524], ["S", 0.6667, 0.3333, 3.524]], "relaxed_in": "r²SCAN+rVV10"}, "bulk_crystal": {"cell": {"a": 4.156, "c": 29.013}, "sites": [["Bi", "6c", 0, 0, 0.4077], ["Te", "3a", 0, 0, 0], ["S", "6c", 0, 0, 0.2127]], "relaxed_in": "r²SCAN+rVV10", "starting_structure": "a calculated one from the Open Quantum Materials Database"}}, "values": {"exfoliation_energy_meV_per_Å2": 17.9, "exfoliation_energy_meV_per_atom": 54, "layer_band_gap_eV": 1.69, "layer_gap_is_direct": true, "layer_valence_top_at": "Γ", "layer_conduction_bottom_at": "Γ", "layer_band_gap_hse06_eV": 1.89, "layer_band_gap_with_spin_orbit_eV": 0.45, "layer_ionisation_energy_eV": 6.49, "layer_electron_affinity_eV": 4.8, "layer_magnetic_order": "none", "layer_thickness_between_outermost_nuclei_Å": 7.05, "layer_strain_when_freed_percent": -0.5, "layer_spacing_in_the_crystal_Å": 9.67, "shortest_contact_between_layers_Å": 3.59}, "ground_state": {"method": "r²SCAN+rVV10", "program": "dft", "energy_above_hull_meV_per_atom": 87, "magnetic_order": "none"}, "notes_on_the_results": {"notes": ["Where the edges lie is less sure than the gap, since other valleys may come close.", "In HSE06, by the DFT code, at the same positions and without spin–orbit coupling, the layer's gap is 1.89 eV, direct or nearly so. The crystal's gap in HSE06 is 1.73 eV.", "In the DFT code's r²SCAN+rVV10, the layer's gap is 0.45 eV with spin–orbit coupling and 1.69 eV without."]}, "run_times": {"this_property": ["r²SCAN+rVV10 single point, 8 runs (5 atoms): from 7 s to 12 s (both of those: 108 k-points) on 4 vCPUs (AMD EPYC), summing to 67 s.", "r²SCAN+rVV10 relaxation in a fixed cell, 3 runs (5 atoms, 36 k-points, cell with vacuum): from 11 s to 13 s (both of those: 4 steps) on 4 vCPUs (AMD EPYC), summing to 37 s.", "r²SCAN+rVV10 single point with band energies, 4 runs (5 atoms, 36 k-points, cell with vacuum): from 8 s (bands at 8 k-points) to 14 s (bands at 32 k-points) on 4 vCPUs (AMD EPYC), summing to 44 s.", "HSE06 single point with band energies, 2 runs (5 atoms): 18 s (36 k-points, bands at 2 k-points, cell with vacuum) and 19 s (121 k-points, bands at 9 k-points) on 16 vCPUs (AMD EPYC).", "r²SCAN+rVV10+SOC single point with band energies (5 atoms, 25 k-points, bands at 8 k-points, cell with vacuum): 20 s on 4 vCPUs (AMD EPYC).", "r²SCAN+rVV10+SOC single point with band energies (5 atoms, 25 k-points, with a search for the band edges over many further k-points, cell with vacuum): 12 s on 16 vCPUs (AMD EPYC).", "Together these used 24 vCPU-minutes."]}}